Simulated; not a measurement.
{"formula": "Pt4Cu4Au5", "space_group": "I4/m", "property": "orbital make-up of the electronic states", "method": {"name": "r²SCAN, with Löwdin's projections of the states", "program": "our DFT code", "known_error": "In our tests on 61 crystals, our DFT code and VASP agreed within 0.05 eV on a centre and 1 point on a share nine times in ten, but another choice of orbitals often changes a share by 10 to 60% of itself, and typically moves a centre by 0.1 eV, or by 0.3 for an early metal's d and 0.7 for a metal's p."}, "notes": ["Our DFT code projects the states on free atoms' orbitals, made orthogonal by Löwdin's method, and our own script averages over energy, so counts and shares are approximate.", "A shell's centre is the mean energy of the middle 80% of its filled states, over all its element's atoms, and its marks are the means around their 10% and 90% points. Its count includes its share of the bonds, so a formally empty shell has one too.", "Energies are from the Fermi level, and states are counted down to −12 eV. A shell may have gaps between its marks, so its centre is a mean and needn't be a level. Weight in a distant band can pull a mark far out, and the centre too.", "Densities of states are of both spins, and are converged to about 5%, except beside narrow peaks and in dips. Those at the Fermi level are averaged over about 0.1 eV, so beside a steep edge they take in its tail.", "The rest of the states lies in shells that aren't named, such as most elements' outer s, or in no orbital, as between the atoms. Most metals' empty p shells aren't projected on, so their neighbours' counts and shares take in part of that weight.", "These states are calculated without spin–orbit coupling, which would split Au 5d and Pt 5d."], "structure": {"cell": {"a": 9.918, "c": 3.976}, "sites": [["Pt", "8h", 0.0806, 0.384, 0], ["Cu", "8h", 0.1524, 0.766, 0], ["Au", "2a", 0, 0, 0], ["Au", "8h", 0.3047, 0.5498, 0]], "relaxed_in": "r²SCAN", "starting_structure": "a calculated one from the Alexandria database"}, "values": {"filled_shells": {"Pt 5d": {"electrons_per_atom": 9.2, "centre_eV": -2.82, "lower_mark_eV": -5.6, "upper_mark_eV": -0.6}, "Cu 3d": {"electrons_per_atom": 9.8, "centre_eV": -2.22, "lower_mark_eV": -4.0, "upper_mark_eV": -1.2}, "Au 5d": {"electrons_per_atom": 9.7, "centre_eV": -4.53, "lower_mark_eV": -6.4, "upper_mark_eV": -1.9}}, "states_at_the_fermi_level_per_eV_per_atom": 0.38, "mean_states_per_eV_per_atom_in_ranges_from_the_fermi_level": {"−1.5 to 0 eV": 1.18, "−0.3 to 0 eV": 0.59, "0 to 0.3 eV": 0.28, "0 to 1.5 eV": 0.29}, "shares_at_the_fermi_level_percent": {"Pt 5d": 53, "Cu 3d": 13, "Au 5d": 8, "the rest": 26}, "states_at_the_fermi_level_per_eV_per_atom_of_its_element": {"Pt 5d": 0.65, "Cu 3d": 0.16, "Au 5d": 0.079}}, "ground_state": {"method": "r²SCAN", "program": "our DFT code", "energy_above_hull_meV_per_atom": 57, "magnetic_order": "none"}, "notes_on_the_results": {"notes": ["Within 1.5 eV of the Fermi level the density of states, per eV and atom and averaged over about 0.1 eV, is highest (2.30) at the lower end of that range. Within 1.5 eV of the Fermi level it is lowest (0.25) at +1.45 eV."]}, "run_times": {"this_property": ["Our DFT code, r²SCAN single point with density of states (13 atoms, 10×10×10 k-mesh, 18×18×18 k-mesh for the density of states): 4.2 min on 16 vCPUs (Intel Xeon)."]}}